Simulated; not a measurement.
{"formula": "ScZrRuCu", "space_group": "P4mm", "property": "optical response and colour of a metal", "method": {"name": "r²SCAN", "program": "dft", "known_error": "In our tests on 21 metals, its reflectance near 633 nm missed the measured one by 4 percentage points in the median, but by 19 to 28 in copper, TiN and AuAl₂, and in an earlier test by 38 in VN."}, "notes": ["The spectrum is that of independent particles, without local fields or spin–orbit coupling. The free electrons' damping isn't calculated, but taken as 0.1 eV. The transitions between bands are smeared by 0.1 eV, and their lifetimes, which would smooth peaks and dips, are left out.", "A reflectance is a flat surface's at normal incidence, and the colour is that of its mirror reflection in daylight. They and ε are means over polarisations. The film is free-standing and has that mean ε, and the sunlight is AM1.5G. The sphere is far smaller than the wavelength, and a value for a range is a mean over photon energy.", "r²SCAN puts the filled d bands of Cu too high, so any transitions from them begin too low, in a true metal by some tenths of an eV.", "The lowest plasmon is taken as the first energy at which ε₁ rises through zero with an ε₂ under 2, or under 5 if that zero is sharp. The strongest peak of energy loss can lie far higher. Over 8 eV ε₁ often grazes zero, so the plasmon can be many eV wide, and another zero could have counted. Its energy hasn't been tested against measurement."], "values": {"unscreened_plasma_energy_of_free_electrons_eV": 4.8, "least_unscreened_plasma_energy_over_polarisations_eV": 4.6, "polarisation_of_plasmon_and_onset": "along c", "lowest_plasmon_eV": 13.15, "interband_onset_eV": null, "reflectance_percent": {"450 nm": 47, "550 nm": 50, "633 nm": 50, "650 nm": 51}, "permittivity_at_633_nm": {"ε1": 2.6, "ε2": 18}, "interband_ε2": {"0.5 eV": 15, "0.75 eV": 19, "1 eV": 25, "1.25 eV": 23, "1.5 eV": 23, "2 eV": 18, "3 eV": 11, "5 eV": 11}, "colour_CIELAB": {"L*": 76, "a*": -2, "b*": 4, "C*": 4}, "sunlight_absorbed_by_an_opaque_piece_percent": 46, "daylight_through_a_10_nm_film_percent": 25, "width_of_hyperbolic_range_eV": 0.0, "absorption_of_a_small_sphere_in_water_um2_per_um3": {"400 to 700 nm": 15, "700 to 1350 nm": 5.6}, "mean_interband_ε2_from_800_to_2500_nm": 22}, "structure": {"cell": {"a": 3.249, "c": 6.48}, "sites": [["Sc", "1a", 0, 0, 0], ["Zr", "1a", 0, 0, 0.4913], ["Ru", "1b", 0.5, 0.5, 0.2551], ["Cu", "1b", 0.5, 0.5, 0.7489]], "relaxed_in": "r²SCAN", "starting_structure": "a calculated one from the Alexandria database"}, "ground_state": {"method": "r²SCAN", "program": "dft", "energy_above_hull_meV_per_atom": 48, "magnetic_order": "none"}, "notes_on_the_results": {"notes": ["The free electrons' plasma energy is 4.80 eV (4.6 across c and 5.2 along c). The plasmon is given for light polarised along c, where the crystal conducts best. That polarisation's ε₁ first rises through zero at 1.56 eV, but with an ε₂ of 19 that is too damped to count as a plasmon. The lowest zero that is sharp, or has little loss, is the plasmon at 13.15 eV.", "Up to 8 eV, the mean ε₂ of the transitions between bands has local peaks of 26 at 1.1 eV and 17 at 4.3 eV. For light polarised along c, the ε₂ of the transitions between bands is already over 1 at 0.3 eV, the lowest energy that is looked at, so no onset is given. A clear window, in which it stays under 1 just above the plasmon, is looked for only where the plasmon lies under 5 eV.", "At 633 nm, by axis, ε is 5.0 + 19i across c and −2.0 + 15i along c. Depending on the polarisation, it reflects 50% across c and 52% along c, a contrast of 2 points.", "Between 0.5 and 5 eV, a small sphere of it in water absorbs with its most prominent peak at 3.08 eV, where its cross-section for each volume is 23 μm² per μm³ and ε is 0.76 + 11i for the polarisation that absorbs most. By 5 eV that cross-section has risen further, to 50. The sphere's plasmon needs ε₁ near −3.5 and a small ε₂.", "From 0.87 eV to 1.55 eV, ε₁ is negative for one polarisation and positive for another, and that is the widest of several such stretches. But to count as hyperbolic it has to be larger in size than ε₂ in both, and no such range is 0.05 eV wide. Within that stretch it comes nearest at 1.28 eV, where ε is 7.5 + 25i across c and −7.1 + 23i along c."]}, "run_times": {"this_property": ["r²SCAN single point with independent-particle optics (4 atoms, 968 k-points, 484-point k-mesh for the optics, 66 bands, k·p interpolation between the k-points): 46 s on 4 vCPUs (AMD EPYC)."]}}